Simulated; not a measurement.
{"formula": "LaGaV2O8", "space_group": "P-3m1", "property": "elastic stiffness", "method": {"name": "r²SCAN, from the stresses under strains of about 1% with the atoms relaxed, at 0 K", "program": "dft", "known_error": "In our tests of r²SCAN on semiconductors and insulators without moments, the bulk modulus was typically 6% from the measured one (167 crystals), and the shear modulus 4%, mostly too high (57)."}, "notes": ["The constants are the independent ones, in Voigt's notation, with x along a and y in the plane of a and b.", "The first three moduli are a polycrystal's, as Hill's means of Reuss's and Voigt's bounds, and they give the sound speeds and the Debye temperature. The hydrostatic bulk modulus is a single crystal's, in the limit of zero pressure. The minimum conductivity is Cahill's estimate of what vibrations alone would carry in the same solid fully disordered, at high temperature, and isn't the crystal's.", "An elastically stable crystal can still have unstable vibrations.", "The remaining notes are on the crystal's structure and ground state.", "In our tests on thirteen oxides of pentavalent V, the gap in r²SCAN was from 13% narrower than the measured one to 30% wider, and more often wider."], "values": {"bulk_modulus_GPa": 114, "shear_modulus_GPa": 34.4, "young_modulus_GPa": 93.7, "poisson_ratio": 0.36, "elastically_stable": true, "elastic_constants_GPa": {"C11": 176, "C12": 102, "C13": 74.3, "C33": 175, "C44": 30.8, "C14": 14.2}, "density_g_per_cm3": 4.3, "hydrostatic_bulk_modulus_GPa": 114, "bulk_modulus_bounds_GPa": [114, 114], "shear_modulus_bounds_GPa": [30.7, 38.1], "universal_anisotropy_index": 1.2, "bulk_over_shear_modulus": 3.31, "young_moduli_along_x_y_z_GPa": [94.7, 94.7, 135], "linear_compressibilities_along_x_y_z_per_TPa": [2.68, 2.68, 3.44], "longitudinal_sound_speed_km_per_s": 6.09, "transverse_sound_speed_km_per_s": 2.83, "mean_sound_speed_km_per_s": 3.18, "debye_temperature_K": 392, "minimum_lattice_thermal_conductivity_W_per_m_K": 1.1}, "structure": {"cell": {"a": 5.452, "c": 6.572}, "sites": [["La", "1a", 0, 0, 0], ["Ga", "1b", 0, 0, 0.5], ["V", "2d", "1/3", "2/3", 0.2375], ["O", "2d", "1/3", "2/3", 0.9859], ["O", "6i", 0.1583, 0.8417, 0.3096]], "relaxed_in": "r²SCAN", "starting_structure": "a calculated one from the Alexandria database"}, "ground_state": {"method": "r²SCAN", "program": "dft", "energy_above_hull_meV_per_atom": 52, "magnetic_order": "none"}, "run_times": {"this_property": ["r²SCAN relaxation in a fixed cell for the elastic constants, 4 runs (12 atoms, 135 k-points): from 9 s (4 steps) to 15 s (6 steps) on 16 vCPUs (AMD EPYC), summing to 49 s.", "r²SCAN relaxation in a fixed cell for the elastic constants (12 atoms, 135 k-points, 1 step): 10 s on 4 vCPUs (AMD EPYC).", "Together these used 14 vCPU-minutes."]}}